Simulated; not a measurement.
{"formula": "Bi4FeAl7O18", "space_group": "P2", "property": "dielectric response", "method": {"name": "r²SCAN+U (U = 2.5 eV on Fe) finite displacements for the vibrations and the Born charges, by forces and Berry phases, and HSE06 perturbation theory for the electronic permittivity, at 0 K, in its magnetic order", "program": "dft", "known_error": "In our tests of this method on magnetic insulators in which HSE06 gave a value, most of them with a U, the electronic permittivity was typically 5% from the measured one (12 crystals, whose mean errors reached 10%), and the static one typically 7% (15, many measured at room temperature, whose mean errors reached 21%)."}, "notes": ["Perturbation theory here doesn't take r²SCAN with spin, so the electronic permittivity is HSE06's, on the same structure.", "r²SCAN can greatly overstate the polar distortion of a salt of Pb or Bi, and the frequencies and the static permittivity may then be well off.", "The indices and the reflectance, at normal incidence, hold well below the gap and above the vibrations, and the polarisability is by Clausius and Mossotti's relation. A single permittivity is a mean over directions, and the single index and the reflectance follow from the mean electronic permittivity. The principal indices are listed lowest first, and the birefringence is their spread.", "Tensors have x along a and y in the plane of a and b, and a Born tensor is that of the atom at its site's listed position, with a row for each direction of the field. An element's sites are numbered in the structure's order.", "The listed frequencies are harmonic, at Γ and transverse, with each degenerate set given once. Stability away from Γ wasn't calculated.", "The static permittivity is for a cell that keeps its shape, so it leaves out any part from a piezoelectric strain.", "The values leave out spin–orbit coupling.", "The remaining notes are on the crystal's structure and ground state.", "In our tests on oxides, the gap in r²SCAN with a U missed measured ones by 0.5 eV on average, and was about as often too wide as too narrow.", "r²SCAN+U can choose the wrong magnetic order, or give one to a crystal that really has none."], "values": {"static_permittivity": 13.2, "electronic_permittivity": 3.94, "ionic_permittivity": 9.22, "refractive_index": 1.99, "principal_refractive_indices": [1.945, 1.996, 2.014], "birefringence": 0.07, "reflectance_below_the_gap": 0.109, "electronic_polarisability_Å3_per_formula_unit": 43.2, "static_permittivity_tensor": [[11.8, 0, -0.3], [0, 12.0, 0], [-0.3, 0, 15.6]], "electronic_permittivity_tensor": [[3.98, 0, 0], [0, 3.78, 0], [0, 0, 4.06]], "born_charges_e": [{"site": "Bi1", "mean": 4.05, "tensor": [[4.18, 0.08, 0.95], [-0.01, 3.14, -0.14], [1.23, 0.01, 4.83]]}, {"site": "Bi2", "mean": 4.03, "tensor": [[4.35, -0.09, -0.87], [-0.06, 3.18, 0.04], [-1.25, 0.07, 4.55]]}, {"site": "Fe", "mean": 3.38, "tensor": [[3.21, 0, -0.32], [0, 3.79, 0], [0.08, 0, 3.13]]}, {"site": "Al1", "mean": 2.9, "tensor": [[2.6, 0, -0.49], [0, 3.51, 0], [-0.09, 0, 2.59]]}, {"site": "Al2", "mean": 3.01, "tensor": [[3.0, 0, 0.31], [0, 3.14, 0], [-0.11, 0, 2.87]]}, {"site": "Al3", "mean": 2.99, "tensor": [[2.98, 0, 0.34], [0, 3.12, 0], [-0.09, 0, 2.88]]}, {"site": "Al4", "mean": 2.88, "tensor": [[2.58, 0.07, 0.09], [-0.01, 3.15, -0.05], [-0.03, -0.19, 2.91]]}, {"site": "Al5", "mean": 2.95, "tensor": [[2.86, -0.06, -0.08], [0.2, 3.15, 0.11], [0.19, -0.04, 2.83]]}, {"site": "O1", "mean": -2.18, "tensor": [[-2.13, 0, -0.6], [0, -2.09, 0], [-0.51, 0, -2.33]]}, {"site": "O2", "mean": -2.17, "tensor": [[-2.25, 0, 0.65], [0, -2.07, 0], [0.4, 0, -2.2]]}, {"site": "O3", "mean": -2.15, "tensor": [[-2.18, -0.39, -0.02], [-0.55, -2.35, -0.33], [0.14, -0.33, -1.91]]}, {"site": "O4", "mean": -2.23, "tensor": [[-2.32, 0.43, 0.09], [0.54, -2.26, 0.37], [0.3, 0.3, -2.09]]}, {"site": "O5", "mean": -2.11, "tensor": [[-2.28, -0.19, -0.35], [-0.25, -2.47, -0.21], [-0.48, -0.15, -1.56]]}, {"site": "O6", "mean": -2.47, "tensor": [[-1.93, 0.16, -0.1], [0.19, -1.81, 0.14], [0.37, 0.1, -3.65]]}, {"site": "O7", "mean": -2.43, "tensor": [[-1.97, 0.01, 0.02], [0.01, -1.56, -0.02], [-0.47, -0.03, -3.77]]}, {"site": "O8", "mean": -2.06, "tensor": [[-2.28, -0.02, 0.22], [0.02, -2.24, 0], [0.4, 0.03, -1.67]]}, {"site": "O9", "mean": -2.18, "tensor": [[-2.31, -0.37, 0.05], [-0.53, -2.28, 0.32], [-0.12, 0.34, -1.96]]}, {"site": "O10", "mean": -2.24, "tensor": [[-2.39, 0.33, 0.05], [0.44, -2.34, -0.36], [-0.14, -0.32, -1.99]]}], "infrared_active_frequencies_cm-1": [60, 70, 71, 89, 96, 103, 114, 116, 135, 142, 152, 159, 160, 168, 170, 179, 187, 189, 221, 233, 234, 243, 253, 264, 272, 283, 283, 288, 297, 309, 316, 326, 334, 343, 355, 361, 366, 370, 375, 379, 384, 385, 394, 412, 414, 415, 429, 429, 438, 442, 453, 456, 464, 469, 479, 482, 485, 499, 501, 506, 525, 545, 549, 553, 563, 563, 586, 597, 602, 607, 612, 623, 635, 685, 686, 692, 696, 719, 742, 753, 755, 759, 774, 827, 860, 918, 929], "permittivity_that_each_adds": [0.0, 0.02, 0.0, 0.73, 0.0, 0.0, 0.03, 0.0, 0.17, 0.62, 0.76, 0.6, 0.53, 0.52, 0.01, 0.13, 0.02, 0.31, 0.05, 0.02, 0.16, 0.01, 0.0, 0.0, 0.0, 0.1, 0.01, 0.01, 0.0, 0.05, 0.0, 0.01, 0.04, 0.31, 0.33, 0.0, 0.11, 0.0, 0.02, 0.19, 0.05, 0.0, 0.01, 0.05, 0.0, 0.03, 0.0, 0.35, 0.22, 0.05, 0.01, 0.61, 0.21, 0.04, 0.26, 0.25, 0.09, 0.32, 0.0, 0.01, 0.02, 0.01, 0.05, 0.01, 0.0, 0.01, 0.0, 0.01, 0.01, 0.02, 0.0, 0.01, 0.01, 0.0, 0.0, 0.28, 0.0, 0.1, 0.01, 0.0, 0.14, 0.02, 0.0, 0.0, 0.0, 0.04, 0.03], "other_optical_frequencies_cm-1": [], "highest_polar_longitudinal_frequency_cm-1": 952}, "structure": {"cell": {"a": 7.773, "b": 5.755, "c": 8.173, "beta": 90.15}, "sites": [["Bi", "2e", 0.1747, -0.0027, 0.3319], ["Bi", "2e", 0.3289, 0, 0.8295], ["Fe", "1a", 0, 0.2645, 0], ["Al", "1a", 0, 0.7424, 0], ["Al", "1d", 0.5, 0.2627, 0.5], ["Al", "1d", 0.5, 0.7397, 0.5], ["Al", "2e", 0.15, 0.5048, 0.6583], ["Al", "2e", 0.3552, 0.5027, 0.1626], ["O", "1b", 0, 0.5168, 0.5], ["O", "1c", 0.5, 0.4993, 0], ["O", "2e", 0.1283, 0.7484, 0.7934], ["O", "2e", 0.13, 0.2503, 0.7821], ["O", "2e", 0.1416, 0.5141, 0.0906], ["O", "2e", 0.148, 0.99, 0.0678], ["O", "2e", 0.3584, 0.0004, 0.5658], ["O", "2e", 0.3625, 0.5017, 0.584], ["O", "2e", 0.374, 0.2531, 0.2932], ["O", "2e", 0.3784, 0.7501, 0.2939]], "relaxed_in": "r²SCAN+U (U = 2.5 eV on Fe)", "starting_structure": "a guess, made by putting other elements into another crystal's structure, and relaxing or resizing it with learned potentials"}, "ground_state": {"method": "r²SCAN+U", "program": "dft", "energy_above_hull_meV_per_atom": 7, "magnetic_order": "antiferromagnetic"}, "notes_on_the_results": {"notes": ["Of the 9.22 that the ions add to the mean permittivity, 0.76 comes from the vibration at 152 cm⁻¹ (kinetic energy 39% O, 29% Bi, 19% Al and 14% Fe). The lowest vibration that adds 0.1 or more is at 89 cm⁻¹ (83% Bi), and adds 0.73. The polar vibrations' mean frequency, weighted by what each adds and taken over inverse squares, is 184 cm⁻¹.", "The lowest optical vibration's kinetic energy is 78% Bi and 17% O, and the highest one's 80% O and 20% Al.", "For comparison, the crystal was relaxed again and calculated wholly in PBEsol, with a U of 3.5 eV on Fe. Its volume there is 0.2% smaller. Its gap on the k-mesh is then 2.26 eV. That gives a mean electronic permittivity of 4.56 and a static one of 14.8, with the lowest vibration at 47 cm⁻¹. That relaxation, and any run in PBEsol with phonons or Berry phases, count in this record's times, but not in its values."]}, "run_times": {"this_property": ["r²SCAN+U finite-difference Γ-point phonons with their ground state (60 atoms, 24 k-points, spin-polarised): 2.2 h on 16 vCPUs (Intel Xeon).", "r²SCAN+U single point with Berry-phase polarisation, 91 runs (60 atoms, 36 k-points, spin-polarised): 63 s to 4.8 min each on 16 vCPUs (Intel Xeon), summing to 3.3 h.", "HSE06 single point (60 atoms, 9 k-points, spin-polarised): 4.5 min on 16 vCPUs (Intel Xeon).", "HSE06 DFPT permittivity and Born charges with their ground state (60 atoms, 9 k-points, further k-points of its own for the field's response, spin-polarised): 30 min on 32 vCPUs (Intel Xeon).", "PBEsol+U single point, 2 runs (60 atoms, spin-polarised): 32 s (18 k-points) and 71 s (60 k-points) on 16 vCPUs (Intel Xeon).", "PBEsol+U relaxation (60 atoms, 18 k-points, spin-polarised, 5 steps): 54 s on 16 vCPUs (Intel Xeon).", "PBEsol+U single point with band energies, 2 runs (60 atoms, 60 k-points, spin-polarised): 2.4 min (bands at 46 k-points) and 2.9 min (bands at 51 k-points) on 16 vCPUs (Intel Xeon).", "PBEsol+U DFPT Γ-point phonons, permittivity and Born charges with their ground state (60 atoms, 24 k-points, further k-points of its own for the field's response, spin-polarised): 27 min on 16 vCPUs (Intel Xeon).", "Together these used 115 vCPU-hours."]}}